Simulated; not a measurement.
{"formula": "LaScAu2", "space_group": "P4/mmm", "property": "orbital make-up of the electronic states", "method": {"name": "r²SCAN, with Löwdin's projections of the states", "program": "our DFT code", "known_error": "In our tests on 61 crystals, our DFT code and VASP agreed within 0.05 eV on a centre and 1 point on a share nine times in ten, but another choice of orbitals often changes a share by 10 to 60% of itself, and typically moves a centre by 0.1 eV, or by 0.3 for an early metal's d and 0.7 for a metal's p."}, "notes": ["Our DFT code projects the states on free atoms' orbitals, made orthogonal by Löwdin's method, and our own script averages over energy, so counts and shares are approximate.", "A shell's centre is the mean energy of the middle 80% of its filled states, over all its element's atoms, and its marks are the means around their 10% and 90% points. Its count includes its share of the bonds, so a formally empty shell has one too.", "Energies are from the Fermi level, and states are counted down to −12 eV, or −17 for La 5d and Sc 3d. A shell may have gaps between its marks, so its centre is a mean and needn't be a level. Weight in a distant band can pull a mark far out, and the centre too.", "Densities of states are of both spins, and are converged to about 5%, except beside narrow peaks and in dips. Those at the Fermi level are averaged over about 0.1 eV, so beside a steep edge they take in its tail.", "The rest of the states lies in shells that aren't named, such as most elements' outer s, or in no orbital, as between the atoms. Most metals' empty p shells aren't projected on, so their neighbours' counts and shares take in part of that weight.", "The d shells of La and Sc are wide enough to take in part of the neighbours' states, so their weight in the filled states and at the Fermi level can be too high.", "The f shell of La is empty in the free atom, so its count is mixed in from other states, and its weight in the filled states and at the Fermi level depends much on the projection.", "These states are calculated without spin–orbit coupling, which would split Au 5d."], "structure": {"cell": {"a": 3.462, "c": 7.523}, "sites": [["La", "1a", 0, 0, 0], ["Sc", "1b", 0, 0, 0.5], ["Au", "2h", 0.5, 0.5, 0.2966]], "relaxed_in": "r²SCAN", "starting_structure": "a calculated one from the Alexandria database"}, "values": {"filled_shells": {"La 5d": {"electrons_per_atom": 2.4, "centre_eV": -2.0, "lower_mark_eV": -5.5, "upper_mark_eV": -0.2}, "La 4f": {"electrons_per_atom": 0.2, "centre_eV": -1.7, "lower_mark_eV": -5.1, "upper_mark_eV": -0.1}, "Sc 3d": {"electrons_per_atom": 1.8, "centre_eV": -2.5, "lower_mark_eV": -5.8, "upper_mark_eV": -0.3}, "Au 5d": {"electrons_per_atom": 9.6, "centre_eV": -5.01, "lower_mark_eV": -5.8, "upper_mark_eV": -4.0}}, "states_at_the_fermi_level_per_eV_per_atom": 0.66, "mean_states_per_eV_per_atom_in_ranges_from_the_fermi_level": {"−1.5 to 0 eV": 0.61, "−0.3 to 0 eV": 0.73, "0 to 0.3 eV": 0.69, "0 to 1.5 eV": 1.04}, "shares_at_the_fermi_level_percent": {"La 5d": 38, "Sc 3d": 24, "Au 5d": 6, "La 4f": 5, "the rest": 27}, "states_at_the_fermi_level_per_eV_per_atom_of_its_element": {"La 5d": 1.0, "La 4f": 0.13, "Sc 3d": 0.63, "Au 5d": 0.075}}, "ground_state": {"method": "r²SCAN", "program": "our DFT code", "energy_above_hull_meV_per_atom": 42, "magnetic_order": "none"}, "notes_on_the_results": {"notes": ["Within 1.5 eV of the Fermi level the density of states, per eV and atom and averaged over about 0.1 eV, is highest (1.78) at the upper end of that range. Within 1.5 eV of the Fermi level it is lowest (0.22) at the lower end of that range."]}, "run_times": {"this_property": ["Our DFT code, r²SCAN single point with density of states (4 atoms, 500 k-points, 3,249-point k-mesh for the density of states): 25 s on 4 vCPUs (AMD EPYC)."]}}